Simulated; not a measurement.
{"formula": "CdIBr", "space_group": "P3m1", "property": "band gap", "method": {"name": "HSE06, without phonons or spin–orbit coupling, but for the values that name the coupling", "program": "dft", "known_error": "In our tests on 31 oxides and halides of Zn, Cd, Ga, In, Ge, Sn or Sb, HSE06's gap was nearly always narrower than the measured one, by 0.55 eV on average."}, "notes": ["The change that spin–orbit coupling makes to the gap is from HSE06 made self-consistent with it."], "structure": {"cell": {"a": 4.128, "c": 6.564}, "sites": [["Cd", "1a", 0, 0, 0], ["I", "1b", "1/3", "2/3", 0.2672], ["Br", "1c", "2/3", "1/3", 0.7687]], "relaxed_in": "r²SCAN+rVV10", "starting_structure": "a calculated one from the Alexandria database"}, "values": {"band_gap_eV": 3.18, "gap_type": "indirect", "valence_top_at": "A", "conduction_bottom_at": "Γ", "least_direct_gap_eV": 3.23, "least_direct_gap_at": "Γ", "band_gap_with_spin_orbit_eV": 2.81, "least_direct_gap_with_spin_orbit_eV": 2.85}, "ground_state": {"method": "r²SCAN+rVV10", "program": "dft", "energy_above_hull_meV_per_atom": 16, "band_gap_eV": 2.67, "band_gap_with_spin_orbit_eV": 2.34, "magnetic_order": "none"}, "notes_on_the_results": {"notes": ["The remaining notes are on the crystal's structure and ground state.", "Another structure of this formula, one from Alexandria in space group P2_1/m, lies 8 meV per atom below the crystal."]}, "run_times": {"this_property": ["HSE06 single point with band energies, 2 runs (3 atoms): 3 s (48 k-points, bands at 1 k-point) and 15 s (144 k-points, bands at 2 k-points) on 16 vCPUs.", "HSE06+SOC single point with band energies (3 atoms, 48 k-points, bands at 1 k-point): 18 s on 16 vCPUs (AMD EPYC).", "Together these used 9.6 vCPU-minutes."]}}